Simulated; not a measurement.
{"formula": "Ba2MnUO6", "space_group": "Fm-3m", "property": "infrared spectrum", "method": {"name": "r²SCAN+U (U = 1.7 eV on Mn and 1 eV on uranium), from the harmonic vibrations at Γ and the Born charges, with those charges from Berry phases, and with the electronic permittivity in HSE06", "program": "dft", "known_error": "In our tests of r²SCAN on 200 measured infrared and Raman lines of 41 crystals, half of the frequencies were within 1.6% and nine in ten within 7%, soft ones worst, but no intensity was compared with a measurement; none of those tests was on a magnet."}, "notes": ["In our tests HSE06's electronic permittivity was 5% below the measured one in MnO, and 7 to 25% below PBEsol+U's in four oxides.", "By symmetry, the optical modes are A1g + Eg + 2T2g, seen in Raman spectra alone; 4T1u, seen in infrared spectra alone; and T1g + T2u, seen in neither.", "Only a few kinds of bond are examined in naming a mode's motion, so it may also stretch others.", "The lines are at their harmonic, transverse frequencies, and a negative one is imaginary. Stability away from Γ wasn't calculated. Intensities are areas, averaged over directions and for a mole of the formula as it's written. A relative one has the largest as 100, and is null where symmetry forbids the line. Only the main shares of the kinetic energy are given.", "The values leave out spin–orbit coupling.", "The remaining notes are on the crystal's structure and ground state.", "In our tests on oxides of divalent Mn or Ni, the gap in r²SCAN with a U was mostly too narrow, by up to 1.8 eV.", "r²SCAN+U can choose the wrong magnetic order, or give one to a crystal that really has none."], "caution": "Some of these results are doubtful; see the notes after them.", "structure": {"cell": {"a": 8.484}, "sites": [["Ba", "8c", 0.25, 0.25, 0.25], ["Mn", "4a", 0, 0, 0], ["U", "4b", 0.5, 0.5, 0.5], ["O", "24e", 0.2542, 0, 0]], "relaxed_in": "r²SCAN+U (U = 1.7 eV on Mn and 1 eV on uranium)", "starting_structure": "a calculated one from the Materials Project"}, "values": {"infrared_active_lines": 4, "strongest_line_cm-1": null, "as_calculated_for_the_unstable_structure": {"strongest_line_cm-1": 548, "its_intensity_km_per_mol": 4457, "total_intensity_km_per_mol": 7970, "highest_polar_longitudinal_frequency_cm-1": 665, "lines": [{"frequency_cm-1": -84, "symmetry": "T1g", "relative_intensity": null, "raman_active": false, "kinetic_energy": "O 100%"}, {"frequency_cm-1": 90, "symmetry": "T2g", "relative_intensity": null, "raman_active": true, "kinetic_energy": "Ba 99%"}, {"frequency_cm-1": 92, "symmetry": "T1u", "relative_intensity": 21, "raman_active": false, "kinetic_energy": "Ba 57%, U 22%, O 18%"}, {"frequency_cm-1": 211, "symmetry": "T2u", "relative_intensity": null, "raman_active": false, "kinetic_energy": "O 100%"}, {"frequency_cm-1": 217, "symmetry": "T1u", "relative_intensity": 21, "raman_active": false, "kinetic_energy": "Mn 89%", "motion": "stretches Mn–O"}, {"frequency_cm-1": 260, "symmetry": "T1u", "relative_intensity": 37, "raman_active": false, "kinetic_energy": "O 70%, U 29%"}, {"frequency_cm-1": 325, "symmetry": "T2g", "relative_intensity": null, "raman_active": true, "kinetic_energy": "O 99%"}, {"frequency_cm-1": 388, "symmetry": "Eg", "relative_intensity": null, "raman_active": true, "kinetic_energy": "O 100%", "motion": "stretches U–O and Mn–O"}, {"frequency_cm-1": 548, "symmetry": "T1u", "relative_intensity": 100, "raman_active": false, "kinetic_energy": "O 93%", "motion": "stretches U–O and Mn–O"}, {"frequency_cm-1": 705, "symmetry": "A1g", "relative_intensity": null, "raman_active": true, "kinetic_energy": "O 100%", "motion": "stretches U–O and Mn–O"}]}}, "ground_state": {"method": "r²SCAN+U", "program": "dft", "energy_above_hull_meV_per_atom": 0, "magnetic_order": "ferromagnetic"}, "notes_on_the_results": {"notes": ["No line or strength counts as a value, since the structure is unstable.", "The Born charges, as means over directions and each element's atoms, are 2.75 for Ba, 2.92 for Mn, 5.35 for U and −2.29 for O. A line's dipole needn't follow from the mean Born charges, since their principal values run from −3.69 to −1.60 for O. A flat surface's strongest phonon polariton, at which the permittivity is −1, lies at 642 cm⁻¹.", "An imaginary frequency means that in r²SCAN+U the crystal would distort along that vibration. Moving the atoms along the vibration at 84i cm⁻¹ would lower the space group to I4/m, R-3 or C2/m, or further, depending on how its components are combined."]}, "run_times": {"this_property": ["r²SCAN+U finite-difference Γ-point phonons with their ground state (10 atoms, 6×6×6 k-mesh, spin-polarised): 62 s on 16 vCPUs (AMD EPYC).", "r²SCAN+U single point with Berry-phase polarisation, 6 runs (10 atoms, 7×7×7 k-mesh, spin-polarised): 50 s to 1.9 min each on 4 vCPUs (AMD EPYC), summing to 8.9 min.", "r²SCAN+U single point with Berry-phase polarisation (10 atoms, 7×7×7 k-mesh, spin-polarised): 45 s on 16 vCPUs (AMD EPYC).", "HSE06 single point (10 atoms, 4×4×4 k-mesh, spin-polarised): 36 s on 16 vCPUs (AMD EPYC).", "HSE06 DFPT permittivity and Born charges with their ground state (10 atoms, 4×4×4 k-mesh, 4×4×4 k-mesh for the field's response in a reduced basis, 8×8×8 k-mesh for the sum of the electric susceptibility, 2×2×2 k-mesh for the exact exchange in that response, spin-polarised): 7.4 min on 32 vCPUs (AMD EPYC).", "Together these used 5.2 vCPU-hours."]}}